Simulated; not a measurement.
{"formula": "Ba2InF7", "space_group": "P2_1/c", "property": "large polarons", "method": {"name": "r²SCAN, by Fröhlich's model and Feynman's solution of it, from the band masses, the Born charges and the vibrations at Γ", "program": "dft", "known_error": "In our tests on six simple semiconductors and halides, the electrons' coupling lay within 20% of the value that follows from measurements in five (listed by Devreese, arXiv:cond-mat/0004497) and was half of it in CuCl (whose measured phonon we took from memory), and holes, edges of d or f bands and compounds of Pb, Bi or Po weren't tested."}, "notes": ["Spin–orbit coupling is left out. Where an edge is made of the levels of In, other than s levels, it can change that carrier's mass severalfold, and the other values change with the mass.", "Masses are in electron masses, at the polar phonons' energy from each band edge, and α is the Fröhlich coupling. The model leaves out short-range forces, which can trap a carrier whatever its α.", "Here k is in the reciprocal vectors of the cell that is given.", "The remaining notes are on the crystal's structure and ground state.", "The gap of a halide in r²SCAN is typically 25 to 35% too narrow, by our tests."], "structure": {"cell": {"a": 5.736, "b": 12.905, "c": 8.69, "beta": 90.37}, "sites": [["Ba", "4e", 0.239, 0.2188, 0.4478], ["Ba", "4e", 0.241, 0.5614, 0.322], ["In", "4e", 0.2777, 0.6245, 0.7838], ["F", "4e", 0.0228, 0.6055, 0.5981], ["F", "4e", 0.0241, 0.7511, 0.8025], ["F", "4e", 0.1973, 0.6329, 0.02], ["F", "4e", 0.2132, 0.0376, 0.2796], ["F", "4e", 0.3931, 0.0737, 0.6279], ["F", "4e", 0.4837, 0.7357, 0.2971], ["F", "4e", 0.4861, 0.6067, 0.5797]], "relaxed_in": "r²SCAN", "starting_structure": "a calculated one from the Open Quantum Materials Database"}, "values": {"electron_frohlich_coupling": 4.34, "electron_polaron_binding_meV": 188, "electron_polaron_mass_m_e": 1.8, "hole_frohlich_coupling": null, "hole_polaron_binding_meV": null, "hole_polaron_mass_m_e": null, "mean_longitudinal_polar_phonon_meV": 41}, "ground_state": {"method": "r²SCAN", "program": "dft", "energy_above_hull_meV_per_atom": 4, "magnetic_order": "none"}, "notes_on_the_results": {"notes": ["ε∞ is 2.39 and ε₀ is 8.27, and 1/ε∞ − 1/ε₀, as a mean over directions, is 0.297. The longitudinal polar modes that screen most lie between 20 and 55 meV.", "Electrons, at Γ: the conductivity mass is 0.61, and α uses ⟨√m⟩² = 0.61. Summed over the polar modes, α is 4.34, and with a mean phonon of 41 meV the length √(ħ/2mω) is 12.4 Å. The polaron is bound by 188 meV, and its mass is 1.8.", "Holes, at the zone-boundary point k = (0.5, 0, 0): their bands are flat in some direction, so they have no mass, and the model doesn't apply."]}, "run_times": {"this_property": ["r²SCAN DFPT Γ-point phonons, permittivity and Born charges with their ground state (40 atoms, 16 k-points, further k-points of its own for the field's response): 3.6 min on 16 vCPUs (Intel Xeon).", "r²SCAN single point with band energies, 2 runs (40 atoms, 16 k-points, bands at 105 k-points): 58 to 79 s each on 16 vCPUs (Intel Xeon).", "Together these used 94 vCPU-minutes."]}}